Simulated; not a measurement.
{"material": "amorphous SiO₂/largely crystalline HfO₂ with an oxide layer of 50% Al and 50% Ho, at 10.9×10¹⁴ cations/cm²", "family": "thinner and thicker dipole layers between amorphous silica and largely crystalline hafnia", "design": {"dopant": "Al", "codopant": "Ho", "share": 50, "cations": 12}, "added_cations_1e14_per_cm2": {"Al": 5.44, "Ho": 5.44}, "method": "Learned potentials made this structure. NEP89 quenched the two films, and PET-MAD relaxed them, and then, with every mass set to 25 u, melted the middle of the stack at 5000 K, held it at 3200 K for 4.5 ps, cooled it to 1400 K in 9 ps and then to 100 K, and relaxed it. r²SCAN in our DFT code at 500 eV (PAW, Γ point, dipole correction) then relaxed it for up to 12 steps, towards 0.12 eV/Å. Atoms tagged 0 stayed where the potentials put them, and those tagged 2 moved as one body. The undoped stacks' and crystalline oxides' values were calculated beforehand in our DFT code, with the same PAW files. A threshold shift is the vacuum step of a blank, which is the same stack with a layer of HfO₂, less this stack's. The learned potential is poor for open 4f shells, so it melted Y in place of Ho, and only the DFT relaxation tells the two apart. There Ho is trivalent, with its 4f electrons held in the core, so their levels are left out of the gap. The blank's layer has as many cations as this one. What HSE06 adds to the blank is taken from a blank with eight. No cell was tested for whether bonds still join the silica to the hafnia.", "check_against_measurements": "At this dose the method failed its check. With La, Al and Y, mean shifts from the blank were 0.37 V off, where predicting no shift gives 0.29, though the three came out in the measured order. From the stack with no layer, which wasn't the check's zero, they were 0.20 V off. The measured values were interpolated or scaled from other doses, and the other elements and quantities are unchecked at this one. Measured with Al alone, in other stacks: +40 mV for each 10¹⁴/cm² (Suarez-Segovia et al., IEEE Electron Device Letters), and +0.12 V for 0.56 nm of its oxide (Zheng et al., IEEE Transactions on Electron Devices, 2022). No measured shift was compared for Ho.", "limits": "There is no silicon channel, gate metal or fixed charge, and the layer was put at the interface by hand. The potentials have no explicit long-range electrostatics. PET-MAD's energies favour large dipoles more than r²SCAN's do, so it probably exaggerates differences between layers. The slab's free faces can set its gap. The melt's height is fixed by an assumed volume for each oxide, which the added thickness mostly repeats.", "note": "This is one small glass. Its step scatters from glass to glass by 0.6 to 1.2 V, depending on the layer, so only the mean of many is a prediction. A state's shares are as our DFT code divides it among the atoms, and another division would give other shares.", "caution": "Some of these results are doubtful; see the notes after them.", "zero_of_the_shifts": "The blank only adds HfO₂ to HfO₂, which should shift nothing, yet its vacuum step lies 0.41 ± 0.05 V from that of the stack with no layer, for an unknown cause. So the zero of these shifts is unsure by about that much, and those from the blank were mostly more negative than the measured ones. This layer's mean shift is negative from the blank and positive from the stack with no layer, so the calculation doesn't show which way it moves a threshold.", "threshold_shift_of_all_cells_V": {"mean": -0.282, "standard_error": 0.087, "cells": 128, "mean_from_the_stack_with_no_layer": 0.128}, "r2SCAN": {"vacuum_step_hafnia_less_silica_eV": -3.826, "slab_gap_eV": 2.105, "highest_filled_state_shares": {"O": 0.95, "Si": 0.02, "Hf": 0.0, "Al": 0.0, "Ho": 0.02}, "lowest_empty_state_shares": {"O": 0.39, "Si": 0.0, "Hf": 0.61, "Al": 0.0, "Ho": 0.0}, "threshold_shift_V": 2.681, "largest_force_left_eV_per_angstrom": 0.119, "dopants": {"Al": {"effective_coordination_number": 4.6, "oxygen_bond_angstrom": 1.834, "share_of_its_oxygens_on_Si": 0.31, "share_of_its_oxygens_on_Hf": 0.81}, "Ho": {"effective_coordination_number": 5.07, "oxygen_bond_angstrom": 2.241, "share_of_its_oxygens_on_Si": 0.54, "share_of_its_oxygens_on_Hf": 0.46}}, "Si_O_Si_bridges": 37, "oxygens_on_one_Si": 22, "O_O_bonds": 0}, "structure_from_the_learned_potentials": {"cell_angstrom": [10.5, 10.5, 30.0], "elements": "O Si Si O O Si Si O O Si O O Si O O O O O Si O O O O O O O O O Si O O Si O O O Si Si O O O Si O O O Si O O Si O O Si Si Si O Si O O O O Si O O Si Si Si O Si Si O O O O O O Hf O Hf Hf O O O O Hf Hf O Hf O O O O O O Hf Hf O O Hf Hf O O Hf O O Hf Hf O O O O Hf Hf O O Hf O O Hf O O O O O Hf O O Hf O Hf O Hf O O O O Hf O O O Hf O O O O Hf O O Al O O Al O O Ho O Al O Ho O O Ho O O O O Ho Al O Al Al Ho Ho O O O", "tags": "011101000001011010001111010101010000000011110111101000111001010111011001112211222121221112221211221122122221111211211122121212111222221211221121111111111111111111111111111111", "positions_angstrom": [[0.079, 10.281, 7.778], [5.002, 9.527, 14.706], [5.679, 4.489, 11.609], [8.513, 3.078, 9.744], [1.404, 2.57, 7.574], [6.96, 3.163, 9.27], [5.028, 10.358, 7.142], [2.867, 2.865, 5.464], [10.083, 4.404, 7.798], [9.795, 4.608, 6.186], [2.537, 8.238, 8.546], [5.931, 2.004, 9.709], [1.362, 2.436, 5.953], [8.662, 9.02, 12.171], [4.342, 3.627, 11.479], [9.0, 10.304, 5.619], [6.52, 7.997, 11.073], [5.268, 10.115, 8.721], [1.043, 3.939, 8.374], [8.203, 4.44, 5.835], [8.484, 9.352, 9.552], [5.266, 6.032, 12.173], [0.715, 3.498, 9.912], [1.655, 1.22, 12.605], [4.459, 1.349, 6.839], [8.452, 7.319, 16.931], [0.972, 0.906, 5.562], [3.719, 7.951, 11.654], [0.024, 10.211, 6.14], [1.559, 4.966, 15.317], [4.045, 9.175, 6.609], [2.864, 4.269, 14.636], [6.815, 3.069, 7.618], [0.403, 8.743, 5.619], [2.076, 5.134, 7.979], [9.358, 0.05, 8.83], [3.682, 5.298, 8.201], [0.218, 3.483, 5.426], [10.279, 6.094, 5.736], [7.656, 1.917, 5.499], [5.267, 7.7, 12.075], [0.246, 2.591, 14.576], [6.785, 5.98, 15.209], [3.115, 2.705, 15.145], [0.621, 7.326, 6.359], [3.974, 5.472, 9.732], [6.08, 9.669, 15.924], [5.432, 0.523, 10.105], [6.669, 0.004, 11.038], [2.228, 7.192, 6.149], [0.198, 1.733, 13.143], [4.264, 2.882, 6.31], [7.805, 0.562, 6.364], [8.265, 0.832, 7.909], [8.176, 5.872, 16.032], [4.072, 0.552, 11.013], [6.535, 4.446, 10.228], [6.435, 10.212, 6.36], [4.238, 3.925, 7.567], [9.841, 9.335, 13.247], [4.31, 6.599, 7.447], [0.703, 9.141, 10.033], [3.308, 7.849, 7.158], [9.901, 2.602, 10.399], [1.102, 7.799, 9.248], [9.991, 1.048, 9.958], [7.058, 3.302, 6.047], [7.637, 9.201, 10.946], [1.284, 6.62, 10.327], [5.545, 3.432, 5.43], [0.199, 7.421, 7.944], [9.983, 2.684, 12.024], [9.763, 7.198, 20.929], [3.147, 0.633, 17.457], [4.198, 3.702, 23.048], [0.316, 3.705, 24.523], [5.65, 9.006, 20.318], [4.987, 5.552, 17.011], [5.614, 5.457, 22.566], [3.084, 5.452, 22.76], [2.758, 0.201, 24.571], [6.971, 7.284, 20.633], [6.862, 1.951, 24.149], [0.652, 5.599, 20.508], [8.335, 5.452, 22.761], [6.863, 8.951, 24.149], [1.023, 10.234, 16.48], [2.42, 2.323, 19.543], [7.949, 5.282, 19.466], [8.007, 7.2, 24.573], [5.567, 3.705, 24.521], [5.611, 1.955, 22.563], [6.069, 2.02, 20.488], [1.613, 8.95, 24.15], [4.146, 9.307, 18.878], [10.278, 3.686, 20.518], [1.613, 5.451, 24.151], [4.2, 7.202, 23.05], [10.229, 1.625, 18.644], [1.824, 10.454, 20.012], [1.613, 1.951, 24.149], [0.317, 0.205, 24.522], [5.935, 7.203, 17.342], [9.45, 3.702, 23.049], [9.449, 7.204, 23.049], [0.316, 7.206, 24.525], [0.362, 1.956, 22.565], [4.833, 2.024, 18.839], [9.777, 0.218, 20.86], [8.461, 7.206, 19.277], [6.232, 5.276, 20.606], [3.085, 8.951, 22.761], [6.999, 0.185, 20.472], [10.024, 8.932, 16.49], [8.008, 0.201, 24.572], [1.78, 7.433, 20.172], [8.498, 0.245, 19.018], [4.507, 3.646, 20.929], [2.758, 7.199, 24.573], [3.084, 1.954, 22.76], [10.259, 5.777, 18.755], [8.334, 8.953, 22.761], [2.795, 9.009, 17.132], [2.759, 3.701, 24.574], [4.458, 7.208, 20.849], [9.448, 0.203, 23.048], [4.464, 0.309, 20.899], [9.013, 3.731, 18.543], [8.054, 4.633, 17.065], [4.198, 0.203, 23.048], [5.566, 0.206, 24.522], [0.364, 5.456, 22.566], [8.335, 1.953, 22.759], [5.566, 7.205, 24.524], [0.571, 8.997, 20.486], [0.363, 8.955, 22.565], [1.148, 7.756, 16.961], [9.832, 8.889, 18.907], [6.863, 5.451, 24.15], [5.613, 8.955, 22.566], [5.768, 3.697, 16.029], [2.453, 5.104, 19.72], [8.009, 3.701, 24.573], [0.71, 1.78, 20.387], [3.669, 8.872, 15.439], [2.517, 4.147, 13.089], [6.958, 8.637, 17.026], [8.443, 10.092, 17.076], [5.476, 8.542, 13.489], [3.502, 0.63, 19.323], [7.165, 8.934, 18.805], [3.282, 4.049, 17.478], [4.817, 1.832, 16.402], [0.827, 8.896, 12.898], [5.901, 4.639, 14.515], [9.42, 5.518, 15.078], [1.367, 1.832, 16.771], [0.061, 3.703, 17.039], [9.429, 8.674, 14.679], [2.852, 5.735, 11.429], [7.714, 2.152, 18.861], [9.77, 0.466, 13.481], [4.676, 0.592, 14.343], [3.381, 6.878, 17.829], [2.167, 9.615, 11.438], [3.337, 6.722, 19.612], [6.345, 3.921, 13.018], [3.684, 3.654, 19.247], [10.461, 4.168, 15.281], [1.555, 5.617, 17.402], [3.678, 2.031, 12.725], [4.167, 5.259, 14.92], [7.13, 3.581, 21.063], [5.084, 5.039, 18.961]]}, "structure_after_r2SCAN": {"cell_angstrom": [10.5, 10.5, 30.0], "elements": "O Si Si O O Si Si O O Si O O Si O O O O O Si O O O O O O O O O Si O O Si O O O Si Si O O O Si O O O Si O O Si O O Si Si Si O Si O O O O Si O O Si Si Si O Si Si O O O O O O Hf O Hf Hf O O O O Hf Hf O Hf O O O O O O Hf Hf O O Hf Hf O O Hf O O Hf Hf O O O O Hf Hf O O Hf O O Hf O O O O O Hf O O Hf O Hf O Hf O O O O Hf O O O Hf O O O O Hf O O Al O O Al O O Ho O Al O Ho O O Ho O O O O Ho Al O Al Al Ho Ho O O O", "tags": "011101000001011010001111010101010000000011110111101000111001010111011001112211222121221112221211221122122221111211211122121212111222221211221121111111111111111111111111111111", "positions_angstrom": [[0.079, 10.281, 7.778], [5.026, 9.48, 14.481], [5.596, 4.405, 11.435], [8.53, 3.102, 9.746], [1.404, 2.57, 7.574], [6.991, 3.137, 9.236], [5.028, 10.358, 7.142], [2.867, 2.865, 5.464], [10.083, 4.404, 7.798], [9.795, 4.608, 6.186], [2.537, 8.238, 8.546], [6.028, 1.951, 9.76], [1.362, 2.436, 5.953], [8.693, 8.823, 12.017], [4.23, 3.598, 11.272], [9.0, 10.304, 5.619], [6.52, 7.868, 10.912], [5.268, 10.115, 8.721], [1.043, 3.939, 8.374], [8.203, 4.44, 5.835], [8.492, 9.303, 9.463], [5.314, 5.925, 12.16], [0.724, 3.48, 9.91], [1.671, 1.103, 12.474], [4.459, 1.349, 6.839], [8.476, 7.193, 16.666], [0.972, 0.906, 5.562], [3.745, 7.851, 11.606], [0.024, 10.211, 6.14], [1.533, 4.864, 15.101], [4.045, 9.175, 6.609], [2.839, 4.172, 14.428], [6.815, 3.069, 7.618], [0.403, 8.743, 5.619], [2.076, 5.134, 7.979], [9.358, 0.05, 8.83], [3.682, 5.298, 8.201], [0.218, 3.483, 5.426], [10.279, 6.094, 5.736], [7.656, 1.917, 5.499], [5.304, 7.587, 11.956], [0.284, 2.405, 14.481], [6.761, 5.879, 14.966], [3.124, 2.614, 14.93], [0.621, 7.326, 6.359], [3.994, 5.537, 9.726], [6.038, 9.658, 15.755], [5.483, 0.474, 10.097], [6.684, -0.124, 11.029], [2.228, 7.192, 6.149], [0.212, 1.59, 13.014], [4.264, 2.882, 6.31], [7.805, 0.562, 6.364], [8.265, 0.832, 7.909], [8.174, 5.763, 15.754], [4.109, 0.494, 10.984], [6.498, 4.442, 10.102], [6.435, 10.212, 6.36], [4.238, 3.925, 7.567], [9.873, 9.186, 13.061], [4.31, 6.599, 7.447], [0.713, 9.148, 10.03], [3.308, 7.849, 7.158], [9.908, 2.593, 10.379], [1.095, 7.808, 9.231], [9.964, 1.029, 9.98], [7.058, 3.302, 6.047], [7.64, 9.075, 10.83], [1.272, 6.625, 10.309], [5.545, 3.432, 5.43], [0.199, 7.421, 7.944], [9.988, 2.647, 12.01], [9.808, 7.118, 20.63], [3.178, 0.56, 17.17], [4.266, 3.613, 22.736], [0.384, 3.616, 24.211], [5.691, 8.921, 19.996], [5.016, 5.482, 16.726], [5.681, 5.368, 22.253], [3.152, 5.363, 22.448], [2.826, 0.112, 24.259], [7.011, 7.204, 20.332], [6.929, 1.862, 23.837], [0.682, 5.517, 20.197], [8.403, 5.364, 22.449], [6.93, 8.862, 23.837], [1.048, 10.159, 16.223], [2.459, 2.232, 19.262], [7.98, 5.211, 19.169], [8.075, 7.112, 24.26], [5.635, 3.616, 24.208], [5.679, 1.866, 22.251], [6.116, 1.939, 20.163], [1.681, 8.861, 23.838], [4.18, 9.231, 18.587], [10.306, 3.597, 20.232], [1.68, 5.362, 23.839], [4.267, 7.114, 22.738], [10.257, 1.518, 18.345], [1.862, 10.361, 19.69], [1.68, 1.862, 23.837], [0.384, 0.116, 24.21], [5.987, 7.126, 17.101], [9.518, 3.613, 22.737], [9.516, 7.115, 22.737], [0.384, 7.118, 24.213], [0.43, 1.867, 22.253], [4.865, 1.941, 18.531], [9.827, 0.121, 20.566], [8.492, 7.12, 18.963], [6.266, 5.204, 20.288], [3.153, 8.862, 22.449], [7.039, 0.095, 20.192], [10.078, 8.835, 16.242], [8.076, 0.112, 24.259], [1.828, 7.348, 19.88], [8.524, 0.155, 18.715], [4.547, 3.551, 20.626], [2.825, 7.11, 24.261], [3.152, 1.865, 22.448], [10.286, 5.706, 18.462], [8.402, 8.864, 22.448], [2.811, 8.941, 16.846], [2.826, 3.612, 24.262], [4.502, 7.105, 20.542], [9.516, 0.114, 22.735], [4.501, 0.235, 20.594], [9.027, 3.645, 18.256], [8.049, 4.526, 16.797], [4.265, 0.114, 22.736], [5.634, 0.118, 24.209], [0.431, 5.368, 22.254], [8.402, 1.864, 22.447], [5.634, 7.116, 24.212], [0.613, 8.906, 20.168], [0.431, 8.866, 22.253], [1.183, 7.662, 16.717], [9.872, 8.796, 18.603], [6.931, 5.362, 23.838], [5.681, 8.866, 22.254], [5.745, 3.621, 15.771], [2.484, 5.019, 19.443], [8.076, 3.612, 24.261], [0.737, 1.69, 20.065], [3.672, 8.798, 15.152], [2.446, 4.036, 12.903], [6.992, 8.574, 16.743], [8.465, 9.984, 16.795], [5.583, 8.465, 13.339], [3.532, 0.552, 19.015], [7.208, 8.86, 18.523], [3.275, 3.975, 17.211], [4.84, 1.734, 16.102], [0.887, 8.779, 12.808], [5.86, 4.555, 14.239], [9.39, 5.362, 14.789], [1.399, 1.758, 16.5], [0.077, 3.63, 16.823], [9.423, 8.509, 14.478], [2.803, 5.716, 11.369], [7.734, 2.05, 18.578], [9.774, 0.317, 13.3], [4.686, 0.535, 14.111], [3.416, 6.793, 17.536], [2.237, 9.53, 11.372], [3.371, 6.629, 19.308], [6.227, 3.688, 12.807], [3.714, 3.568, 18.943], [10.451, 4.04, 15.05], [1.583, 5.532, 17.134], [3.663, 1.99, 12.538], [4.128, 5.179, 14.691], [7.166, 3.505, 20.751], [5.1, 4.948, 18.67]]}, "notes_on_the_results": {"known_limit": "Where our DFT code holds a lanthanide's 4f shell in the core, it uses pslibrary's PAW files with an added f projector. That projector was set by agreement with VASP, so a repeat in VASP isn't wholly independent. "}, "run_times": ["melt and quench of 2 cells with the learned potential PET-MAD, 64 runs (174 atoms): 2,247 to 5,195 s each on 4 vCPUs (AMD EPYC, Intel Xeon).", "r²SCAN relaxation in our DFT code, 128 runs (174 atoms): 154 to 872 s each on 16 vCPUs (AMD EPYC, Intel Xeon).", "HSE06 single point in our DFT code, 4 runs (174 atoms): 819 to 1,365 s each on 16 vCPUs (AMD EPYC, Intel Xeon)."]}